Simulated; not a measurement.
{"formula": "Li8N2Se", "space_group": "I4_1md", "property": "point defect", "of": {"defect": "S on N's site"}, "method": {"name": "r²SCAN supercell at one k-point, searched from several starting structures in PBEsol, relaxed in VASP, given its energies by single points in our DFT code, corrected for its size, and set against HSE06's band edges", "program": "VASP 6.6.1 for the supercells' structures, with our DFT code for their energies, our DFT code for the band edges and the permittivity, and pydefect 0.10.1 for the correction", "known_error": "Twenty donors' levels were 0.15 eV from measured ones on average, but the seven deeper than 0.1 eV were 0.4 off and the worst 1.4; formation energies were 0.5 eV off for Schottky and Frenkel pairs, nearly all in halides, and a like calculation of neutral oxygen vacancies was 0.8 eV off. All those tests but the oxygen vacancies' had VASP's energies for the supercells, and not our DFT code's. The cells weren't relaxed again in our DFT code, which would usually change the energies only slightly."}, "notes": ["Charges from +1 to −1 were calculated, in a supercell of 88 atoms whose images lie 9.9 Å apart. There, at one mean-value k-point, away from Γ, VASP relaxed ten defect structures with PBEsol, and then, with r²SCAN, the best at each charge that the defect held. A relaxation stops, often at its first step in the second functional, once it is predicted to gain under 4 meV more in the first or 8 meV in the second, and that gain is counted. One that runs out of steps may have up to 50 meV left. The size correction (after Kumagai and Oba) uses a static permittivity of 18.5 to 18.6 by axis.", "Aligned by the mean electrostatic potential, HSE06's valence-band top lies 0.59 eV below r²SCAN's, and its conduction-band bottom 0.12 eV below r²SCAN's, whose gap is 2.53 eV with the supercell's settings. Unless it is said below, a deep level stays put while those edges move, so its depth changes by that edge's shift.", "The remaining notes are on the crystal's structure and ground state.", "The gap in r²SCAN is typically 20 to 30% too narrow, by our tests."], "caution": "Some of these results are doubtful; see the notes after them.", "structure": {"cell": {"a": 7.02, "c": 9.897}, "sites": [["Li", "4a", 0, 0, 0], ["Li", "4a", 0, 0, 0.4229], ["Li", "8b", 0, 0.1533, 0.1935], ["Li", "16c", 0.1881, 0.2353, 0.5584], ["N", "8b", 0, 0.2685, 0.3841], ["Se", "4a", 0, 0, 0.7349]], "relaxed_in": "r²SCAN", "starting_structure": "a calculated one from the Materials Project"}, "values": {"host_band_gap_eV": 3.0, "stable_charges": [1, 0], "further_charges_may_be_stable": true, "transition_levels": [{"charges": "+1/0", "above_valence_band_eV": 2.99, "below_conduction_band_eV": 0.01, "kind": "shallow donor"}], "formation_energy_with_fermi_level_at_valence_band_top_eV": {"+1": -0.8, "0": 2.18}, "formation_energy_with_fermi_level_in_mid_gap_eV": 0.7, "growth_for_these_energies": {"favours_the_defect": "most", "chemical_potentials_from_elements_at_0_K_eV": {"S": -4.53, "N": -1.8}, "in_equilibrium_with": ["elemental Li", "solid Li₂Se from the Materials Project", "solid Li₂S from the Materials Project"]}}, "ground_state": {"method": "r²SCAN", "program": "our DFT code", "energy_above_hull_meV_per_atom": 0, "magnetic_order": "none"}, "notes_on_the_results": {"notes": ["The formation energies and levels are from single points in our DFT code with r²SCAN, at the same k-point, on the structures that VASP relaxed: the perfect cell's and the defect's at a charge of +1. The elements' energies are our DFT code's too, as the chemical potentials are. The structures, the spins, the orbitals that decide which states count and the band masses are VASP's. So are r²SCAN's own gap and band edges above.", "The level (+1/0) is shallow: no deeper state of its electron was found by a search that began in PBEsol, and a hydrogen-like model with a calculated band mass of 0.36 free-electron masses binds it by roughly 0.014 eV.", "At a charge of +1, it has 9 Li at 2.21 to 2.52 Å, where N had 9 Li at 1.92 to 2.18 Å.", "At a charge of −1 the extra electrons spread widely from each of the search's usual starting structures that settled in PBEsol, whose conduction band lies too low. So four distorted starting structures were relaxed again at a k-point where that band lies 0.27 eV higher. None gave a settled structure with those electrons localised in the gap. A DX centre isn't ruled out.", "N₂ is taken as no richer than at 1000 K and 1 bar, and all else is at 0 K. With the Fermi level less than 0.80 eV above the valence-band top its energy is below zero, so it would form until it had pushed the Fermi level back. The supercell's shape and volume were held, and the strain around this S reaches its images, so the formation energies may be too high or too low.", "Only the nearest neighbours are listed, so longer bonds may be left out. HSE06 often makes so wide a gap too narrow, by a few tenths of an eV or, in the widest, by over 2 eV, so levels may lie further from one edge or both than is given, and one just inside the true gap may be missed. The edges' error also passes into the formation energies of charged states, and of those with a shallow or localised carrier."]}, "run_times": {"this_property": ["Our DFT code, r²SCAN single point (22 atoms, 75 k-points): 10 s on 4 vCPUs (Intel Xeon).", "Our DFT code, HSE06 single point with band energies (22 atoms, 75 k-points, bands at 4 k-points): 1.8 min on 16 vCPUs (Intel Xeon).", "Our DFT code, r²SCAN single point with band energies (22 atoms, 75 k-points, bands at 4 k-points): 12 s on 4 vCPUs (Intel Xeon).", "Our DFT code, r²SCAN DFPT Γ-point phonons, permittivity and Born charges with their ground state (22 atoms, 75 k-points, further k-points of its own for the field's response): 41 s on 16 vCPUs (AMD EPYC).", "pydefect, finite-size charge corrections, 9 runs: 3 to 4 s each on 4 vCPUs (AMD EPYC), summing to 33 s.", "Our DFT code, r²SCAN single point, 2 runs (88 atoms, 1 k-point): 24 s and 32 s (charged cell) on 4 vCPUs (Intel Xeon).", "Its runs, timed or not, include those on the perfect crystal, and any on an element, but not those behind its hull of competing phases."]}}